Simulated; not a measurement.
{"formula": "Y4SnGeN", "space_group": "Cmcm", "property": "Mössbauer parameters", "of": {"nucleus": "119Sn"}, "method": {"name": "r²SCAN", "program": "dft", "known_error": "In our tests its isomer shifts missed 27 measured ones by 0.12 mm/s on average, and its splittings were typically a quarter off, and too large for tin(II)."}, "notes": ["The parameters are for atoms at rest. Velocities are for the γ ray of 23.87 keV. The splitting has the sign of eQVzz, for the excited level's tabulated quadrupole moment Q of −132 mb (Stone, IAEA, INDC(NDS)-0833, 2021).", "The hyperfine field rests on the calculated magnetic order, leaves out its orbital and dipolar parts, and isn't given as a value. At Sb in Pd₂MnSb it was 15% too large (Phys. Rev. C 13, OSTI 7362589).", "The isomer shift is against CaSnO₃ or SnO₂, from the density at the nucleus by a straight line that is fitted to the measured shifts of 27 sites. How well it ranks similar crystals hasn't been tested.", "Spin–orbit coupling is left out, which can move the gradients at and beside Sn. In our tests it moved some heavy elements' by next to nothing, and Bi's in Bi₂Se₃ by over half.", "The gradients are those of the magnetic state, whose order, uneven filling of the orbitals or slight distortion can give a site a gradient or an asymmetry that the structure's symmetry forbids."], "caution": "The crystal's structure or ground state is in some doubt; see the notes after the results.", "values": {"sites": {"Sn": {"isomer_shift_mm_per_s": 1.72, "quadrupole_splitting_mm_per_s": 0.51, "Vzz_1e21_V_per_m2": -6.1, "asymmetry": 0.06, "Vzz_axis": "along b (towards a neighbouring Y)", "contact_hyperfine_field_T": null}}}, "structure": {"cell": {"a": 6.543, "b": 15.678, "c": 6.549}, "sites": [["Y", "4c", 0, 0.0802, 0.25], ["Y", "4c", 0, 0.412, 0.25], ["Y", "8d", 0.25, 0.25, 0], ["Sn", "4c", 0, 0.607, 0.25], ["Ge", "4c", 0, 0.8866, 0.25], ["N", "4c", 0, 0.2484, 0.25]], "relaxed_in": "r²SCAN", "starting_structure": "a calculated one from the Alexandria database"}, "ground_state": {"method": "r²SCAN", "program": "dft", "energy_above_hull_meV_per_atom": 93, "magnetic_order": "ferromagnetic", "kind_of_order_is_decided_in_this_method": false}, "notes_on_the_results": {"notes": ["At Sn the calculation gives a contact hyperfine field of −5.0 T, counted as positive along the crystal's net spin moment.", "By Löwdin's projections, Sn's valence shell holds 1.35 s and 3.41 p electrons, of which the p orbital along the axis of Vzz holds 1.17 electrons, and the two across it 1.12 each on average. These counts move charge from anions to cations, so they compare only between sites with like neighbours, and to about 0.03 electron. In our tests an imbalance of under 0.2 electron followed the gradient poorly. In a few test crystals an s electron was worth about +3.6 mm/s of shift, and a p electron −0.4.", "The remaining notes are on the crystal's structure and ground state.", "The magnetic order is undecided, since the lowest states are too close to rank with confidence. DFT often gives a metal weak moments that the real one lacks, so this one's may not be real."]}, "run_times": {"this_property": ["r²SCAN single point with electric field gradients, 2 runs (14 atoms, spin-polarised): 30 s (288 k-points) and 59 s (560 k-points) on 16 vCPUs (AMD EPYC).", "r²SCAN single point (14 atoms, 288 k-points, spin-polarised): 33 s on 16 vCPUs (AMD EPYC).", "Together these used 33 vCPU-minutes."]}}